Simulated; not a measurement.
{"formula": "Pd4Cu4Au3", "space_group": "Immm", "property": "relaxed structure and formation energy", "method": {"name": "r²SCAN", "program": "dft", "known_error": "On alloys and other crystals with few anions or none in our tests, it missed measured formation enthalpies by 0.05 eV per atom and volumes by 1.5% on average. Its competing phases and elements may have used any of our builds. Put on one zero, their energies agreed within 0.13 meV per atom in nine of ten, but about one magnetic run in fifty ended in another state."}, "notes": ["A learned potential took the relaxation's first steps, and DFT finished it. No distortion of lower symmetry was looked for, except any that an order of spins or orbitals brings, so the crystal may be unstable against one.", "The values with spin–orbit coupling rest on a further run, with no atom moved. All the others leave it out.", "The hull is built from a list of measured and predicted phases of these elements, in the same method. Most of those were relaxed by a learned potential and then loosely by DFT, which in a few left the potential's cell as it was.", "In our tests the cohesive energies of 22 transition metals missed by 0.4 eV per atom on average, and a compound carries its elements' errors in proportion.", "The states at the Fermi level are averaged over about 0.1 eV.", "A label such as Pd1 counts that element's sites, in the structure's order.", "The formation energy is relative to fcc Pd (ferromagnetic in r²SCAN, unlike the real metal; the moments lower that metal by about 10 meV per Pd atom), fcc Cu and fcc Au.", "Our list of phases has no other structure of this formula, so none was compared."], "values": {"formation_energy_eV_per_atom": -0.098, "energy_above_hull_meV_per_atom": 38, "cohesive_energy_eV_per_atom": 3.94, "band_gap_eV": 0.0, "states_at_fermi_level_per_eV_per_atom": 0.28, "unenhanced_sommerfeld_coefficient_mJ_per_K2_per_mol_of_atoms": 0.66, "density_g_per_cm3": 13.25, "volume_Å3_per_atom": 14.48, "magnetic_order": "none", "formation_energy_with_spin_orbit_eV_per_atom": -0.105, "band_gap_with_spin_orbit_eV": 0.0, "states_at_fermi_level_with_spin_orbit_per_eV_per_atom": 0.29, "dimensions_of_bonding": 3, "is_polar": false, "nearest_neighbours_Å": {"Pd–Cu": 2.54, "Cu–Au": 2.7, "Pd–Au": 2.74}, "neighbours": {"Pd1": "6 Cu (1 at 2.54, 4 at 2.62 and 1 at 2.99 Å), 4 Au at 2.79 Å and 2 Pd at 2.81 Å [cuboctahedron]", "Pd2": "4 Cu at 2.66 Å, 5 Au (1 at 2.74 and 4 at 2.78 Å) and 3 Pd (2 at 2.81 and 1 at 3.11 Å) [cuboctahedron]", "Cu1": "5 Pd (4 at 2.66 and 1 at 2.99 Å), 5 Au (4 at 2.70 and 1 at 2.88 Å) and 2 Cu at 2.81 Å [cuboctahedron]", "Cu2": "5 Pd (1 at 2.54 and 4 at 2.62 Å), 6 Cu (4 at 2.64 and 2 at 2.81 Å) and 1 Au at 2.83 Å [cuboctahedron]", "Au1": "8 Pd at 2.78 Å, 2 Au at 2.81 Å and 2 Cu at 2.88 Å [cuboctahedron]", "Au2": "5 Cu (4 at 2.70 and 1 at 2.83 Å), 5 Pd (1 at 2.74 and 4 at 2.79 Å) and 2 Au at 2.81 Å [cuboctahedron]"}, "lowest_mixture_of_other_formulas": [{"formula": "Pd3Cu2Au3", "space_group": "Immm", "share_of_atoms": 0.545, "formation_energy_eV_per_atom": -0.138, "structure_is_from": "OQMD"}, {"formula": "PdCu2Au", "space_group": "I4/mmm", "share_of_atoms": 0.273, "formation_energy_eV_per_atom": -0.14, "structure_is_from": "OQMD"}, {"formula": "PdCu", "space_group": "Pm-3m", "share_of_atoms": 0.182, "formation_energy_eV_per_atom": -0.124, "structure_is_from": "the Materials Project"}], "energy_above_that_mixture_meV_per_atom": 38}, "structure": {"cell": {"a": 2.807, "b": 3.65, "c": 31.089}, "sites": [["Pd", "4i", 0, 0, 0.1888], ["Pd", "4i", 0, 0, 0.4499], ["Cu", "4i", 0, 0, 0.0926], ["Cu", "4i", 0, 0, 0.2707], ["Au", "2a", 0, 0, 0], ["Au", "4i", 0, 0, 0.3618]], "relaxed_in": "r²SCAN", "before_relaxation": {"source": "a calculated one from the Alexandria database", "space_group": "Immm", "cell": {"a": 2.875, "b": 3.643, "c": 31.555}, "sites": [["Pd", "4i", 0, 0, 0.1886], ["Pd", "4i", 0, 0, 0.45], ["Cu", "4i", 0, 0, 0.0926], ["Cu", "4i", 0, 0, 0.2706], ["Au", "2a", 0, 0, 0], ["Au", "4i", 0, 0, 0.3619]]}}, "notes_on_the_results": {"notes": ["No lower state came from starting with parallel spins."]}, "run_times": {"relaxation_and_ground_state": ["The learned potential PET-MAD, first guess at the structure, which DFT may not use (11 atoms): 15 s on 4 vCPUs (AMD EPYC).", "r²SCAN single point, 4 runs (11 atoms): from 14 s (240 k-points, light settings) to 29 s (240 k-points, spin-polarised, light settings) on 4 vCPUs (AMD EPYC), summing to 93 s.", "r²SCAN single point (11 atoms, 648 k-points): 13 s on 16 vCPUs (AMD EPYC).", "r²SCAN relaxation, 2 runs (11 atoms, 6 steps): 12 s (256 k-points) and 25 s (648 k-points) on 16 vCPUs (AMD EPYC).", "r²SCAN single point with band energies (11 atoms, 320 k-points, bands at 275 k-points): 26 s on 16 vCPUs (AMD EPYC).", "r²SCAN single point with density of states (11 atoms, 121 k-points, 968-point k-mesh for the density of states): 13 s on 16 vCPUs (AMD EPYC).", "r²SCAN+SOC single point with density of states (11 atoms, 121 k-points, 968-point k-mesh for the density of states): 46 s on 16 vCPUs (AMD EPYC).", "Together these used 43 vCPU-minutes."]}}